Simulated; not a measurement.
{"reaction": "[MoO₂(OH)₂(H₂O)] + C₃H₄O₄ ⇌ [MoO₂(C₃H₃O₄)(OH)(H₂O)] + H₂O", "what": "Exchange of hydroxide, oxide or water for C₃H₄O₄, to give Mo(VI) with 1 × malonate, at a net charge of 0", "ligand": {"name": "malonate", "as_a_neutral_molecule": "C₃H₄O₄", "SMILES_without_its_movable_protons,_and_with_its_donors_numbered": "[O-:1]C(=[O:2])CC([O-:3])=[O:4]"}, "about": "An equilibrium in water at 25 °C and infinite dilution, of the sort that decides what wet etches, cleans and polishes dissolve and keep in solution. A complex here has one central atom, and is given in its lowest form found, with whatever number of bound waters that has. Ions and ligands are crossed to fill series, so many of these species would really precipitate, polymerise or react further, or form too slowly to be seen, and none of that is considered.", "series": ["Exchange of hydroxide, oxide or water for C₃H₄O₄, to give M(VI) with 1 × malonate, at a net charge of 0", "Exchange of hydroxide, oxide or water for L, with a charge of 0, to give Mo(VI) with 1 × L, at a net charge of 0", "Exchange of hydroxide, oxide or water for C₃H₄O₄, to give Mo(VI) with n × malonate, at a net charge of 0", "Exchange of hydroxide, oxide or water for C₃H₄O₄, to give Mo(VI) with 1 × malonate, at a net charge of q"], "method": {"solvent": "There are two models of the water, both inside a continuum. The fuller one gives each solute 12 explicit outer waters, beyond any that are bound to its centre. The other has no outer waters. The continuum has no hydrogen bonds, and hydrates small or highly charged ions too weakly, so without outer waters a reaction that neutralises charge is often too favourable by many powers of ten.", "structures": "The learned potential OrbMol-v2, with a cheap continuum and corrections from DFT, searched the number of bound waters, the donors, the protons' places, the shape and the conformation. The lowest forms were then relaxed in B3LYP-D4 by PySCF, in C-PCM water with SMD's radii, with def2-SVP on H to F, def2-TZVP on heavier atoms (less the main groups' f functions), and diffuse functions on N, chalcogens and halogens. They were ranked by their free energy in ωB97M-V, the main method, less 8 kJ/mol for each bound water, which is our estimate of its gain from outer waters. The lowest was given outer waters, as were any close second and any likely form with one or two more bound waters, which may last only among outer ones. The lowest of those was then taken, by that method and the potential's vibrations, or by DFT's own where those were in doubt. It's used in every method. The model with no outer waters uses the form from which that cluster was begun, which needn't be its own lowest. Except under its clusters, a species is described below as it is with no outer waters.", "outer_waters": "The learned potential searched about 250 arrangements of the outer waters on that form, and B3LYP-D4 relaxed the whole of the likeliest cluster in which the solute keeps its protons and ligands. Its vibrations are from one-sided differences of DFT's forces, less the potential's estimate of their anharmonic error. A solute X has the chemical potential of X(H₂O)₁₂, less that of (H₂O)₁₂ at a twelfth of the liquid's concentration. One minimum so stands for the liquid's many arrangements. Bound waters may come off as it relaxes, which leaves more than 12 outer ones, and those further ones are subtracted at water's own chemical potential. The solute's conformation isn't searched again among the waters, so it may keep an inner hydrogen bond that they would really open. A free ligand, or an ion with only water's ligands, usually has the mean of two or three independent searches. Any CCSD(T) value with outer waters is ωB97M-V's, plus what CCSD(T) changes in the reaction without them, in which each proton is for this counted as H₃O⁺ less H₂O. There is none if a species has another form among the waters.", "free_energies": "All methods share the terms for nuclear motion: a rigid rotor with B3LYP-D4's unscaled harmonic vibrations, from differences of its forces, with Grimme's free-rotor entropy for modes under about 100 cm⁻¹. Small imaginary wavenumbers, which waters' nearly free turns often give, count as real. The terms include the spin's multiplicity and the symmetry number, which for a complex and its clusters is that of its donors on the nearest ideal polyhedron, halved if it's chiral and its ligand isn't. A linear complex has the whole molecule's, if that is larger. Other forms, conformers and orbital degeneracy aren't counted. Solutes are at 1 mol/L, and water is the pure liquid.", "stand_ins": "So it searched again, with a closed-shell element standing in for the centre, for the outer waters of [MoO₂(OH)₂(H₂O)], and for the outer waters of [MoO₂(C₃H₃O₄)(OH)(H₂O)]. DFT relaxed both results with the real element, and the second was taken if it was clearly lower or a new form.", "open_forms": "Where one of the free ligand's lowest forms was closed by a hydrogen bond from an acidic OH, its open conformers were searched too, and the lowest was also given outer waters, unless it lay far higher.", "energies": "Final energies are single points by PySCF, in the def2-TZVPD basis with density fitting, in SMD's continuum of water at 25 °C, with SMD18's radii for Br and I and at least 2 Å for each metal. Elements past Kr have def2's scalar-relativistic core potentials, and there is no other relativity, no spin–orbit coupling and no counterpoise correction. The second continuum is C-PCM, with 1.2 times the van der Waals radii (1.32 Å for H, and at least 2.4 Å for metals) and no surface tensions. The values in a vacuum are on the same structures. There most ions with two or more negative charges don't bind their last electrons, which only the basis holds in. CCSD(T) is a composite estimate of its basis limit in a vacuum, with ωB97M-V's solvation energy added: Hartree–Fock in quadruple zeta, MP2's correlation extrapolated from triple and quadruple zeta (both by PySCF), and Psi4's DLPNO-CCSD(T) less its local MP2 in triple zeta, with its normal cut-offs, but for a tight one on pairs and looser ones on triples. The bases are jun-cc-pV(n+d)Z for H, B to F and Al to Cl, cc-pwCVnZ for the d block, and aug-cc-pwCVnZ less its highest diffuse shell for the heavier p block, with core potentials from Cu on. The d block's outer cores and the heavier p block's d shells are correlated, and other cores are frozen. On 14 small reactions of ours, the local approximation was 0.014 eV (0.6% of their mean size) from canonical CCSD(T) on average, and at most 0.04 eV (3%), and bound every complex a little too weakly. The local approximation can err more for a metal's oxo ions than for other species. On seven such reactions it was within 0.04 eV of canonical CCSD(T) for four, and off by 1.0, 2.2 and 2.3 powers of ten for the rest, the last being for HMnO₄'s pKa with no outer waters, which it puts at −2.0 against the canonical −4.3 (about 50% off).", "water": "With outer waters, a water molecule's chemical potential is the step from (H₂O)₁₂ to (H₂O)₁₃, by the means of about 16 searches of each. Without them, it's that of one molecule in the continuum, at 55.34 mol/L.", "properties": "Charges, spins and Wiberg's bond orders are of ωB97M-V's orbitals in SMD, in intrinsic atomic orbitals that are built on the free atoms' Hartree–Fock orbitals. The frontier levels are that calculation's too, where the lowest empty one is often a diffuse state, and the dipole is about the centre of mass.", "tests": "Of 464 species that were searched again with twice the starts, 13 came out over 14 kJ/mol lower with outer waters, which is 2.5 powers of ten in a constant, and 13 as much higher. The largest fall was 25 kJ/mol. Of 925 searches of outer waters on ions that had several, 1 ended over 25 kJ/mol above their middle one, or the lower of two. Such a stray is left out, but wouldn't be noticed in a complex with a ligand, which nearly always has only one. In 189 reactions with no outer waters, ωB97M-V/def2-QZVPPD was 2.9 kJ/mol from the main method on average (4.2% of their free energies' mean size). In 189 reactions with no outer waters, ωB97M-V by Psi4 was 0.9 kJ/mol from the main method on average (1.3% of their free energies' mean size).", "runs": "The runs below include those on rival forms, whose warnings needn't apply to the forms that are used."}, "results": [{"model": "with 12 outer waters", "equation": "[MoO₂(OH)₂(H₂O)] + C₃H₄O₄ ⇌ [MoO₂(C₃H₃O₄)(OH)(H₂O)] + H₂O", "known_error": "We found too few measured constants of this sort to check it. As a rough guide, this is the check of our binding constants. Against 553 binding constants that were measured, or follow from measured constants, ωB97M-V's values with 12 outer waters were 2.5 powers of ten off on average (50% of their mean size), with a mean error of +1.8.", "scatter": "Independent searches of one solute's outer waters scatter by about 6 kJ/mol, which here is a standard deviation of about 1.4 in the value.", "log₁₀ K of exchange": {"ωB97M-V": 3.1, "PBE0-D3(BJ)": 1.6, "r²SCAN-D4": 2.5}}, {"model": "with no outer waters", "equation": "[MoO₂(OH)₂(H₂O)] + C₃H₄O₄ ⇌ [MoO₂(C₃H₃O₄)(OH)(H₂O)] + H₂O", "known_error": "We found too few measured constants of this sort to check it. As a rough guide, this is the check of our binding constants. Against 553 binding constants that were measured, or follow from measured constants, ωB97M-V's values with no outer waters were 9.3 powers of ten off on average (185% of their mean size), with a mean error of +9.3.", "log₁₀ K of exchange": {"ωB97M-V": 0.1, "PBE0-D3(BJ)": -0.7, "r²SCAN-D4": 0.2, "LC-ωPBE-D3(BJ)": 0.0}}], "species": [{"species": "[MoO₂(OH)₂(H₂O)]", "spin": "singlet", "coordination_number": 5, "shape": "distorted trigonal bipyramidal", "opposite_each_other": ["H₂O and O"], "bonds_to_the_centre": [{"donor": "O", "B3LYP-D4_lengths_Å": [1.7, 1.703], "ωB97M-V_bond_orders": [1.75, 1.68]}, {"donor": "OH", "B3LYP-D4_lengths_Å": [1.896, 1.897], "ωB97M-V_bond_orders": [0.8, 0.8]}, {"donor": "H₂O", "B3LYP-D4_lengths_Å": [2.483], "ωB97M-V_bond_orders": [0.14]}], "ωB97M-V_charges_e": {"Mo": 1.93, "O, on average": -0.63, "OH, on average": -0.39, "H₂O": 0.1}, "most_positive_proton": {"on": "O", "ωB97M-V_charge_e": 0.43, "B3LYP-D4_bond_length_Å": 0.971}, "ωB97M-V_levels_eV": {"highest filled": -11.196, "lowest empty": 0.038}, "ωB97M-V_dipole_D": 10.47, "CCSD_T1_diagnostic": 0.0241, "symmetry_number": 1, "searched": {"relaxations by the learned potential": 264, "constitutions ranked by DFT": 19}, "its_clusters_with_outer_waters": [{"hydrogen_bonds_given_to_the_outer_waters": 4, "hydrogen_bonds_taken_from_them": 5, "ωB97M-V_charge_on_them_e": 0.09, "B3LYP-D4_bonds_to_the_centre_Å": {"O": [1.704, 1.709], "OH": [1.871, 1.904], "H₂O": [2.471]}}, {"hydrogen_bonds_given_to_the_outer_waters": 4, "hydrogen_bonds_taken_from_them": 5, "ωB97M-V_charge_on_them_e": 0.13, "B3LYP-D4_bonds_to_the_centre_Å": {"O": [1.706, 1.715], "OH": [1.875, 1.879], "H₂O": [2.465]}}]}, {"species": "C₃H₄O₄", "spin": "singlet", "the_ligands'_movable_protons_are_on": {"carboxyl O": 2}, "most_positive_proton": {"on": "O", "ωB97M-V_charge_e": 0.434, "B3LYP-D4_bond_length_Å": 0.977}, "ωB97M-V_most_negative_donor's_charge_e": -0.59, "ωB97M-V_levels_eV": {"highest filled": -10.992, "lowest empty": 0.852}, "ωB97M-V_dipole_D": 4.01, "CCSD_T1_diagnostic": 0.0157, "symmetry_number": 1, "searched": {"relaxations by the learned potential": 352, "constitutions ranked by DFT": 2}, "its_clusters_with_outer_waters": [{"hydrogen_bonds_given_to_the_outer_waters": 2, "hydrogen_bonds_taken_from_them": 4, "ωB97M-V_charge_on_them_e": 0.11}, {"hydrogen_bonds_given_to_the_outer_waters": 2, "hydrogen_bonds_taken_from_them": 5, "ωB97M-V_charge_on_them_e": 0.05}, {"hydrogen_bonds_given_to_the_outer_waters": 2, "hydrogen_bonds_taken_from_them": 3, "ωB97M-V_charge_on_them_e": 0.13}]}, {"species": "[MoO₂(C₃H₃O₄)(OH)(H₂O)]", "spin": "singlet", "coordination_number": 6, "shape": "distorted octahedral", "opposite_each_other": ["H₂O and O"], "bonds_to_the_centre": [{"donor": "carboxyl O of C₃H₃O₄", "B3LYP-D4_lengths_Å": [2.141, 2.314], "ωB97M-V_bond_orders": [0.38, 0.22]}, {"donor": "O", "B3LYP-D4_lengths_Å": [1.694, 1.697], "ωB97M-V_bond_orders": [1.8, 1.75]}, {"donor": "OH", "B3LYP-D4_lengths_Å": [1.885], "ωB97M-V_bond_orders": [0.84]}, {"donor": "H₂O", "B3LYP-D4_lengths_Å": [2.371], "ωB97M-V_bond_orders": [0.18]}], "ωB97M-V_charges_e": {"Mo": 1.88, "C₃H₃O₄": -0.47, "OH": -0.35, "O, on average": -0.57, "H₂O": 0.08}, "the_ligands'_movable_protons_are_on": {"carboxyl O": 1}, "most_positive_proton": {"on": "O", "ωB97M-V_charge_e": 0.439, "B3LYP-D4_bond_length_Å": 0.978}, "ωB97M-V_levels_eV": {"highest filled": -11.288, "lowest empty": -0.29}, "ωB97M-V_dipole_D": 10.84, "CCSD_T1_diagnostic": 0.0218, "symmetry_number": 0.5, "searched": {"relaxations by the learned potential": 660, "constitutions ranked by DFT": 78}, "B3LYP-D4_harmonic_wavenumbers_cm⁻¹": "42 59 93 109 128 134 159 171 198 237 249 270 277 297 314 327 372 421 467 504 590 600 620 646 706 755 804 830 913 938 956 994 1010 1172 1178 1272 1374 1404 1494 1580 1621 1728 3085 3150 3483 3680 3737 3791", "B3LYP-D4_atoms_Å": "Mo 0.000 0.000 0.000; O -1.079 2.017 3.725; C -0.279 2.937 3.661; O -0.136 3.842 4.616; C 0.659 3.181 2.496; C 0.447 2.118 1.462; O 1.142 1.041 1.481; O -0.476 2.181 0.611; H 0.442 4.174 2.075; H 1.695 3.172 2.865; O -1.689 -0.166 -0.820; O 0.941 0.473 -1.326; O -1.363 -0.147 1.935; O 0.549 -1.546 0.434; H -0.754 3.658 5.351; H -2.410 -0.543 -0.285; H -1.353 0.594 2.584; H -1.149 -0.942 2.449", "its_clusters_with_outer_waters": [{"hydrogen_bonds_given_to_the_outer_waters": 4, "hydrogen_bonds_taken_from_them": 6, "ωB97M-V_charge_on_them_e": 0.2, "B3LYP-D4_bonds_to_the_centre_Å": {"carboxyl O of C₃H₃O₄": [2.175, 2.381], "O": [1.698, 1.706], "OH": [1.85], "H₂O": [2.273]}}], "the_first_cluster's_B3LYP-D4_atoms_Å": "Mo 0.000 0.000 0.000; O -0.967 3.136 4.000; C -0.618 3.822 3.039; O -1.261 4.881 2.637; C 0.611 3.470 2.222; C 0.332 2.266 1.360; O 1.108 1.254 1.390; O -0.671 2.204 0.601; H 0.881 4.305 1.560; H 1.444 3.246 2.900; O -1.636 -0.466 -0.729; O 0.789 0.694 -1.343; O -1.128 -0.247 1.958; O 0.858 -1.422 0.353; H -2.132 5.073 3.186; H -2.235 -1.252 -0.406; H -2.029 0.194 2.016; H -0.666 -0.004 2.808; O -5.100 4.142 2.168; H -4.470 3.738 1.523; H -5.556 3.390 2.576; O -3.181 -2.345 -0.003; H -2.793 -2.678 0.843; H -3.981 -1.828 0.256; O -3.315 3.047 0.409; H -2.340 2.982 0.481; H -3.563 2.423 -0.319; O -5.152 -0.545 0.614; H -6.063 -0.695 0.908; H -4.700 -0.045 1.338; O -3.501 0.908 2.204; H -3.470 1.701 1.621; H -3.566 1.274 3.122; O -3.468 2.080 4.676; H -4.178 2.735 4.760; H -2.658 2.607 4.509; O -1.164 5.815 -0.103; H -0.824 6.721 -0.075; H -1.175 5.529 0.830; O -3.928 1.063 -1.384; H -4.515 0.531 -0.804; H -3.066 0.604 -1.305; O 2.768 0.667 4.311; H 1.786 0.618 4.332; H 3.032 0.698 5.242; O -0.025 0.558 4.263; H -0.427 0.153 5.047; H -0.332 1.496 4.262; O -3.425 5.417 3.828; H -4.106 4.933 3.281; H -3.473 5.026 4.714; O -1.801 -2.935 2.291; H -2.333 -3.017 3.096; H -1.509 -1.995 2.271"}], "run_times": ["a search by a learned potential (OrbMol-v2, with a cheap continuum), with single points by B3LYP-D4 in C-PCM water in PySCF, 3 runs (3 to 13 atoms): 18 to 197 s each on 8 vCPUs (AMD EPYC).", "relaxation of the likeliest forms by B3LYP-D4 in C-PCM water, in PySCF, 5 runs (13 to 21 atoms): 57 to 1,339 s each on 8 vCPUs (AMD EPYC, Intel Xeon).", "a search by a learned potential (OrbMol-v2, with a cheap continuum), with single points and forces by B3LYP-D4 in C-PCM water in PySCF, 2 runs (11 to 16 atoms): 156 to 176 s each on 8 vCPUs (AMD EPYC).", "relaxation of the likeliest forms by B3LYP-D4 in C-PCM water, in PySCF, 3 runs (3 to 11 atoms): 17 to 144 s each on 4 vCPUs (AMD EPYC).", "vibrations by B3LYP-D4 in C-PCM water, in PySCF, 5 runs (3 to 11 atoms): 5 to 217 s each on 4 vCPUs (AMD EPYC).", "def2-TZVPD single points in PySCF, in four functionals in SMD water, and in ωB97M-V also in C-PCM and a vacuum, 19 runs (3 to 21 atoms): 11 to 845 s each on 4 vCPUs (AMD EPYC, Intel Xeon).", "vibrations by B3LYP-D4 in C-PCM water, in PySCF, 4 runs (13 to 21 atoms): 215 to 463 s each on 16 vCPUs (AMD EPYC, Intel Xeon).", "a search for forms with more bound waters by a learned potential (OrbMol-v2, with a cheap continuum), with single points by B3LYP-D4 in C-PCM water in PySCF, 2 runs (16 to 24 atoms): 39 to 104 s each on 8 vCPUs (AMD EPYC).", "a search of outer waters by a learned potential (OrbMol-v2, with a cheap continuum), 12 runs (46 to 57 atoms): 668 to 1,184 s each on 32 vCPUs (AMD EPYC, Intel Xeon).", "relaxation with outer waters by B3LYP-D4 in C-PCM water, in PySCF, 18 runs (46 to 57 atoms): 398 to 2,149 s each on 16 vCPUs (AMD EPYC, Intel Xeon).", "a search of outer waters by a learned potential (OrbMol-v2, with a cheap continuum), with a closed-shell stand-in for the centre, 6 runs (46 to 57 atoms): 725 to 1,517 s each on 32 vCPUs (AMD EPYC, Intel Xeon).", "def2-TZVPD single points in PySCF, in three functionals in SMD water, 10 runs (46 to 49 atoms): 655 to 1,210 s each on 16 vCPUs (AMD EPYC, Intel Xeon).", "vibrations with outer waters by B3LYP-D4 in C-PCM water, in PySCF, 10 runs (46 to 54 atoms): 984 to 2,318 s each on 32 vCPUs (AMD EPYC).", "a search by a learned potential (OrbMol-v2, with a cheap continuum), with single points by B3LYP-D4 in C-PCM water in PySCF (24 atoms): 462 s on 16 vCPUs (AMD EPYC).", "a search by a learned potential (OrbMol-v2, with a cheap continuum), with single points and forces by B3LYP-D4 in C-PCM water in PySCF, 2 runs (24 atoms): 469 to 522 s each on 16 vCPUs (AMD EPYC).", "def2-TZVPD single points in PySCF, in three functionals in SMD water, 2 runs (54 to 57 atoms): 855 to 1,035 s each on 32 vCPUs (AMD EPYC)."]}